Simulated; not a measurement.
{"formula": "NiGa4", "space_group": "Im-3m", "property": "optical response and colour of a metal", "method": {"name": "r²SCAN", "program": "dft", "known_error": "In our tests on 21 metals, its reflectance near 633 nm missed the measured one by 4 percentage points in the median, but by 19 to 28 in copper, TiN and AuAl₂, and in an earlier test by 38 in VN."}, "notes": ["The spectrum is that of independent particles, without local fields or spin–orbit coupling. The free electrons' damping isn't calculated, but taken as 0.1 eV. The transitions between bands are smeared by 0.1 eV, and their lifetimes, which would smooth peaks and dips, are left out.", "A reflectance is a flat surface's at normal incidence, and the colour is that of its mirror reflection in daylight. They and ε are means over polarisations. The film is free-standing and has that mean ε, and the sunlight is AM1.5G. The sphere is far smaller than the wavelength, and a value for a range is a mean over photon energy. The dip is the lowest clear local minimum from 390 to 750 nm, and its place is only rough.", "The lowest plasmon is taken as the first energy at which ε₁ rises through zero with an ε₂ under 2, or under 5 if that zero is sharp. The strongest peak of energy loss can lie far higher. Over 8 eV ε₁ often grazes zero, so the plasmon can be many eV wide, and another zero could have counted. Its energy hasn't been tested against measurement."], "caution": "The crystal's structure or ground state is in some doubt; see the notes after the results.", "structure": {"cell": {"a": 5.526}, "sites": [["Ni", "2a", 0, 0, 0], ["Ga", "8c", 0.25, 0.25, 0.25]], "relaxed_in": "r²SCAN", "starting_structure": "a calculated one from the Alexandria database"}, "values": {"unscreened_plasma_energy_of_free_electrons_eV": 8.47, "lowest_plasmon_eV": 14.41, "interband_onset_eV": null, "reflectance_percent": {"450 nm": 59, "550 nm": 78, "633 nm": 70, "650 nm": 70}, "permittivity_at_633_nm": {"ε1": -15, "ε2": 20}, "dip_in_reflectance": {"wavelength_nm": 650, "reflectance_percent": 70}, "interband_ε2": {"0.5 eV": 53, "0.75 eV": 41, "1 eV": 22, "1.25 eV": 17, "1.5 eV": 14, "2 eV": 20, "3 eV": 13, "5 eV": 5.8}, "plasmonic_quality_−ε1/ε2_at_633_nm": 0.73, "colour_CIELAB": {"L*": 89, "a*": -6, "b*": 13, "C*": 14}, "sunlight_absorbed_by_an_opaque_piece_percent": 21, "daylight_through_a_10_nm_film_percent": 25, "absorption_of_a_small_sphere_in_water_um2_per_um3": {"400 to 700 nm": 16, "700 to 1350 nm": 2.3}, "mean_interband_ε2_from_800_to_2500_nm": 28}, "ground_state": {"method": "r²SCAN", "program": "dft", "energy_above_hull_meV_per_atom": 119, "magnetic_order": "none"}, "notes_on_the_results": {"notes": ["With the transitions between bands, the lowest plasmon lies at 14.41 eV, where the mean ε₁ rises through zero and ε₂, with the free electrons' part, is 0.33.", "Up to 8 eV, the mean ε₂ of the transitions between bands has local peaks of 20 at 2.0 eV and 13 at 3.0 eV. It is already over 1 at 0.3 eV, the lowest energy that is looked at, so no onset is given. A clear window, in which it stays under 1 just above the plasmon, is looked for only where the plasmon lies under 5 eV.", "The absorption of a small sphere of it in water has no strong, clear peak between 0.5 and 5 eV, but rises to 85 μm² per μm³ by 5 eV. The sphere's plasmon needs ε₁ near −3.5 and a small ε₂.", "The remaining notes are on the crystal's structure and ground state.", "The crystal's relaxation moved far from the starting structure.", "The crystal's relaxation began in space group I-42m with 5 atoms in the primitive cell, and ended within 0.03 Å of the higher symmetry of space group Im-3m."]}, "run_times": {"this_property": ["r²SCAN single point with independent-particle optics (5 atoms, 9×9×9 k-mesh, 67 bands, k·p interpolation between the k-points): 2.0 min on 4 vCPUs (Intel Xeon)."]}}